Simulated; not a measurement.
{"formula": "La6RuBi2", "space_group": "P-62m", "property": "a calculation that gave no result", "of": {"calculation": "a Mössbauer calculation", "settings": {"element": "Ru"}}, "method": {"name": "a Mössbauer calculation, for the crystal as relaxed in r²SCAN+rVV10", "program": "dft"}, "notes": ["The remaining notes are on the crystal's structure and ground state.", "r²SCAN+rVV10 can give a metal moments that are too large, or that the real one lacks, and can choose the wrong order."], "caution": "The crystal's structure or ground state is in some doubt; see the notes after the results.", "structure": {"cell": {"a": 8.818, "c": 4.255}, "sites": [["La", "3f", 0.4061, 0, 0], ["La", "3g", 0.7684, 0, 0.5], ["Ru", "1a", 0, 0, 0], ["Bi", "2d", "1/3", "2/3", 0.5]], "relaxed_in": "r²SCAN+rVV10", "starting_structure": "a calculated one, made by putting other elements into a structure from the Materials Project or the Crystallography Open Database and relaxing it with the learned potential PET-OMat"}, "ground_state": {"method": "r²SCAN+rVV10", "program": "dft", "energy_above_hull_meV_per_atom": 50, "magnetic_order": "ferromagnetic"}, "notes_on_the_results": {"notes": ["The electrons settled in another state when they were calculated again.", "The remaining notes are on the crystal's structure and ground state.", "In its magnetic order, a distortion strains the crystal by up to 0.6% and shifts atoms by up to 0.07 Å, which is averaged out in the structure that is given."]}, "run_times": {"this_calculation": ["r²SCAN+rVV10 single point with electric field gradients, 3 runs (9 atoms, spin-polarised): from 7.0 min (660 k-points) to 14 min (1,440 k-points) on 16 vCPUs (AMD EPYC), summing to 35 min."]}}